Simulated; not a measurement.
{"formula": "Ba4SbTe2I", "space_group": "P2/m", "property": "Bader charges", "method": {"name": "r²SCAN+rVV10, with Bader's analysis of the density", "program": "our DFT code", "known_error": "In our tests on over 100 crystals, our DFT code's and VASP's mean charges of an element differed by 0.01 e in the median, and by about 0.3 e at most, in perchlorates, where our DFT code's match a calculation with all the electrons."}, "notes": ["A Bader charge is not an oxidation state: in a salt it's usually smaller, and in an alloy it also counts how the atoms share the space.", "Our own script averages the atoms' charges, and gives any maximum of the density on a bond between two like atoms of a non-metal or metalloid to those atoms.", "The values leave out spin–orbit coupling.", "The remaining notes are on the crystal's structure and ground state.", "Without spin–orbit coupling, a narrow gap in r²SCAN+rVV10 of a compound of Sb, Te, Hg or Tl can be too wide as well as too narrow.", "With spin–orbit coupling a gap in r²SCAN+rVV10 is usually too narrow, so it needn't be nearer the real one than the gap without."], "structure": {"cell": {"a": 8.615, "b": 5, "c": 8.605, "beta": 109.04}, "sites": [["Ba", "2m", 0.2585, 0, 0.768], ["Ba", "2n", 0.2475, 0.5, 0.2381], ["Sb", "1a", 0, 0, 0], ["Te", "1e", 0.5, 0.5, 0], ["Te", "1g", 0.5, 0, 0.5], ["I", "1f", 0, 0.5, 0.5]], "relaxed_in": "r²SCAN+rVV10", "starting_structure": "a calculated one from the Alexandria database"}, "values": {"mean_charges_e": {"Ba": 1.38, "Sb": -1.85, "Te": -1.42, "I": -0.83}, "mean_basin_volumes_Å3": {"Ba": 30.4, "Sb": 60.8, "Te": 57.1, "I": 53.7}}, "ground_state": {"method": "r²SCAN+rVV10", "program": "our DFT code", "energy_above_hull_meV_per_atom": 23, "magnetic_order": "none"}, "run_times": {"this_property": ["Our DFT code, r²SCAN+rVV10 single point with Bader charges (8 atoms, 120 k-points): 64 s on 4 vCPUs (Intel Xeon)."]}}